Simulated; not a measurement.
{"formula": "HfFe4B4", "space_group": "P4_2/nmc", "property": "plasma frequency and Fermi velocity", "method": {"name": "r²SCAN", "program": "The DFT code and BoltzTraP2 26.3.1", "known_error": "In our tests on 28 metals, its plasma frequencies missed the measured ones by 13% in the median and were mostly too high, most of all in the magnets Fe and FeSn, at 1.7 and 2.6 times the measured."}, "notes": ["BoltzTraP2 interpolated the bands from 892 irreducible k-points. The sums over the Fermi surface are at 300 K, without spin–orbit coupling, averaged over magnetic domains. The plasma frequency is Drude's, unscreened. All electrons are taken to have one mean free path λ, which isn't calculated. Correlations that make electrons heavier are left out.", "These are the figures of the magnetic order that is given, and can change much with that order.", "The remaining notes are on the crystal's structure and ground state.", "r²SCAN puts the magnetic metals Cr, Fe and Co too low in energy beside many of their compounds, so one that has been made can seem unstable, most of all where that element is among its competing phases."], "caution": "The crystal's structure or ground state is in some doubt; see the notes after the results.", "values": {"plasma_frequency_eV": 1.59, "rms_fermi_velocity_1e5_m_per_s": 1.76, "resistivity_times_mean_free_path_1e-16_ohm_m2": 38.4, "lowest_plasma_frequency_eV": 1.17, "highest_plasma_frequency_eV": 1.76, "resistivity_times_mean_free_path_along_best_axis_1e-16_ohm_m2": 33.3, "resistivity_times_mean_free_path_along_worst_axis_1e-16_ohm_m2": 55.7}, "structure": {"origin_choice": 2, "cell": {"a": 4.948, "c": 6.785}, "sites": [["Hf", "2a", 0.75, 0.25, 0.75], ["Fe", "8g", 0.25, 0.5062, 0.6142], ["B", "8g", 0.25, 0.0738, 0.9075]], "relaxed_in": "r²SCAN", "starting_structure": "a guess, made by putting other elements into a known structure and scaling its cell"}, "ground_state": {"method": "r²SCAN", "program": "dft", "energy_above_hull_meV_per_atom": 230, "magnetic_order": "antiferromagnetic"}, "notes_on_the_results": {"notes": ["The plasma frequency is 1.76 eV in the ab plane and 1.17 along c, with a root mean square of 1.59. On their own k-mesh, these sums have 0.29 states per eV and atom at the Fermi level.", "The resistivity times λ is 33.3 × 10⁻¹⁶ Ω m² in the ab plane and 55.7 along c, with a harmonic mean of 38.4.", "The remaining notes are on the crystal's structure and ground state.", "DFT often gives a metal weak moments that the real one lacks, so this one's may not be real."]}, "run_times": {"this_property": ["r²SCAN single point with band energies, 6 runs (18 atoms, 500 k-points, spin-polarised): from 32 s (bands at 141 k-points) to 54 s (bands at 446 k-points) on 16 vCPUs (AMD EPYC), summing to 4.4 min.", "BoltzTraP2, band interpolation and Boltzmann transport, 3 runs (18 atoms, 18 bands): from 6 s (141 irreducible k-points) to 8 s (892 irreducible k-points) on 4 vCPUs (AMD EPYC), summing to 20 s.", "Together these used 72 vCPU-minutes."]}}